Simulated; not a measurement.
{"formula": "KNa2P3O9", "space_group": "P-1", "property": "point defect", "of": {"defect": "N on O's site", "site": ["O", "2i", 0.1492, 0.8723, 0.3503]}, "method": {"name": "r²SCAN supercell at one k-point, searched from several starting structures in PBEsol, relaxed in VASP, given its energies by single points in our DFT code, corrected for its size, and set against HSE06's band edges", "program": "VASP 6.6.1 for the supercells' structures, with our DFT code for their energies, our DFT code for the band edges and the permittivity, our DFT code for the search for higher spins, and pydefect 0.10.1 for the correction", "known_error": "Twenty-four acceptors' levels were 0.26 eV from measured ones on average, and mostly too deep; formation energies were 0.5 eV off for Schottky and Frenkel pairs, nearly all in halides, and a like calculation of neutral oxygen vacancies was 0.8 eV off. All those tests but the oxygen vacancies' had VASP's energies for the supercells, and not our DFT code's. For those energies the cells weren't relaxed again in our DFT code, which would usually change the energies only slightly. A capture's relaxation and emission peak are more sensitive to that."}, "notes": ["The remaining notes are on the crystal's structure and ground state.", "The gap in r²SCAN is typically 20 to 30% too narrow, by our tests."], "caution": "Some of these results are doubtful; see the notes after them.", "structure": {"cell": {"a": 6.728, "b": 6.878, "c": 9.449, "alpha": 86.91, "beta": 70.04, "gamma": 75.55}, "sites": [["K", "2i", 0.1588, 0.4648, 0.1628], ["Na", "2i", 0.2274, 0.9273, 0.8294], ["Na", "2i", 0.2851, 0.2166, 0.4869], ["P", "2i", 0.237, 0.7448, 0.4763], ["P", "2i", 0.2931, 0.9547, 0.1942], ["P", "2i", 0.3746, 0.3877, 0.7811], ["O", "2i", 0.0623, 0.6496, 0.5671], ["O", "2i", 0.1492, 0.8723, 0.3503], ["O", "2i", 0.1576, 0.0042, 0.0963], ["O", "2i", 0.248, 0.2659, 0.7386], ["O", "2i", 0.2583, 0.5785, 0.8697], ["O", "2i", 0.3326, 0.867, 0.548], ["O", "2i", 0.3943, 0.1067, 0.2294], ["O", "2i", 0.4317, 0.5682, 0.3662], ["O", "2i", 0.479, 0.7483, 0.1264]], "relaxed_in": "r²SCAN", "starting_structure": "a measured one from the Crystallography Open Database"}, "values": {"host_band_gap_eV": 7.16, "stable_charges": null, "transition_levels": [{"charges": "+1/0", "above_valence_band_eV": null, "below_conduction_band_eV": null}, {"charges": "0/-1", "above_valence_band_eV": 2.55, "below_conduction_band_eV": 4.61}], "formation_energy_with_fermi_level_at_valence_band_top_eV": {"+1": null, "0": 2.16, "-1": 4.71}, "formation_energy_with_fermi_level_in_mid_gap_eV": 1.13, "growth_for_these_energies": {"favours_the_defect": "most", "chemical_potentials_from_elements_at_0_K_eV": {"N": -1.03, "O": -3.31}, "in_equilibrium_with": ["N₂ gas at 1000 K and 1 bar", "elemental P", "solid NaPO₃ from the Materials Project", "solid KNaP₂O₆ (structure by analogy)", "solid K₂Na₃P₃O₁₀ from the Materials Project"]}, "unpaired_electrons": {"+1": null, "0": 1, "-1": 0}, "capture_of_a_carrier": {"charge_before": 0, "captures": "electron", "zero_phonon_line_eV": 4.61, "relaxation_energy_eV": 1.45, "mean_phonon_energy_meV": 80, "huang_rhys_factor": 18.1, "classical_barrier_to_nonradiative_capture_eV": 1.71, "emission_peak_if_radiative_eV": 3.15, "emission_width_at_300_K_eV": 0.84}}, "ground_state": {"method": "r²SCAN", "program": "our DFT code", "energy_above_hull_meV_per_atom": 1, "magnetic_order": "none"}, "notes_on_the_results": {"notes": ["Charges from +1 to −1 were calculated, in a supercell of 90 atoms whose images lie 10.8 Å apart. There, at one mean-value k-point, away from Γ, VASP relaxed eleven defect structures with PBEsol, and then, with r²SCAN, the best at each charge that the defect held. A relaxation stops, often at its first step in the second functional, once it is predicted to gain under 4 meV more in the first or 8 meV in the second, and that gain is counted. One that runs out of steps may have up to 50 meV left. The size correction (after Kumagai and Oba) uses a static permittivity of 5.4 to 6.7 by axis. Of three sites it is on the one that is lowest at a charge of −1, by 1.82 and 1.94 eV in PBEsol. Its other charges were started only there, and on another site its levels may differ. Of the nine sites that O has, only three were calculated.", "Aligned by the mean electrostatic potential, HSE06's valence-band top lies 0.84 eV below r²SCAN's, and its conduction-band bottom 0.29 eV above r²SCAN's, whose gap is 6.02 eV with the supercell's settings. Unless it is said below, a deep level stays put while those edges move, so its depth changes by that edge's shift.", "The formation energies and levels are from single points in our DFT code with r²SCAN, at the same k-point, on the structures that VASP relaxed: the perfect cell's and the defect's at charges of +1, 0 and −1. The elements' energies are our DFT code's too, as the chemical potentials are. The structures, the spins, the orbitals that decide which states count and the relaxation that follows a capture are VASP's. So are r²SCAN's own gap and band edges above, and the energy by which the perfect crystal traps a carrier, which therefore compares only roughly with the energies here.", "At a charge of −1, it has 2 P at 1.60 Å, where O had 2 P at 1.63 Å. At a charge of 0, with one unpaired electron and 54% of the atoms' spin on one N, it has 2 P at 1.64 Å, where O had 2 P at 1.63 Å, and lies 0.3 Å off the site. At a charge of +1, it has 2 P at 1.64 Å, where O had 2 P at 1.63 Å, and lies 0.4 Å off the site.", "These energies put the crystal 1 meV per atom above its competing phases of other formulas, which is within the functional's error, so it is taken as level with them, which narrows the chemical potentials' range or fixes them.", "Where a closed shell's last filled and first empty orbitals lay close in energy and were at least partly localised, our DFT code relaxed it in r²SCAN both without spin and as a triplet. For the charge of +1, where they lay 0.07 eV apart, the triplet puts a hole into the valence band, and so isn't counted as a state of the defect; its total energy is 0.09 eV lower than the closed shell's. With the true, wider gap the defect might hold such a triplet, so the spin at +1 is unsure in r²SCAN. No state with opposed spins and no net moment was sought.", "At a charge of 0 the defect can capture an electron from the conduction-band bottom, which frees 4.61 eV. The atoms then move, by 3.7 amu^½ Å in mass-weighted distance, and give 1.45 eV to phonons, so the emission peaks at 3.15 eV. Of that relaxation, 0.52 eV is the correction for the cell's size, mostly for the ions' polarisation beyond it. The motion and its forces are only those within the cell. By the forces that set off that motion, the phonons' mean energy is 80 meV, and so the Huang–Rhys factor is 18. That makes the band 0.80 eV wide at half its height in the cold, and 0.84 eV at 300 K. The two states' parabolas cross 1.7 eV up, which is the classical barrier to capture without light. Any error in HSE06's gap passes into these energies. Stiff modes rule the phonons' mean energy, so the Huang–Rhys factor is a lower bound. The electron is taken from its band's edge, though by this method it first traps itself in this crystal, by 1.74 eV, which would lower the zero-phonon line by as much. In our tests in GaN, this method's emission peaks were 0.15 to 0.9 eV too low.", "This method gives each carrier all of its band edge's move from r²SCAN to HSE06, or none of it, though a carrier may really take a part. Carriers that several atoms near the defect share are given none, which may leave the calculated state too low at a charge of +1 and 0. So the energy at a charge of +1 turns on that, and isn't settled. That leaves the list of stable charges and the level (+1/0) unsettled.", "N₂ and O₂ are taken as no richer than at 1000 K and 1 bar, and all else is at 0 K. With the Fermi level less than 2.45 eV below the conduction-band bottom its energy is below zero, so it would form until it had pushed the Fermi level back.", "By this method, the last hole at a charge of +1 is bound hardly more deeply, if at all, than one that traps itself in the perfect crystal, which gains 1.23 eV with its self-interaction avoided. So it may belong or pass to the host, and that charge may not be stable. Only the nearest neighbours are listed, so longer bonds may be left out. HSE06 often makes so wide a gap too narrow, by a few tenths of an eV or, in the widest, by over 2 eV, so levels may lie further from one edge or both than is given, and one just inside the true gap may be missed. The edges' error also passes into the formation energies of charged states, and of those with a shallow or localised carrier.", "With two or more holes, this defect may have a lower structure than the search found, since the atoms around it can then bond or move in more ways than were tried. So the values that this is likeliest to change aren't given, and the others are for the structures that were found."]}, "run_times": {"this_property": ["Our DFT code, r²SCAN single point (30 atoms, 24 k-points): 23 s on 4 vCPUs (AMD EPYC).", "Our DFT code, HSE06 single point with band energies (30 atoms, 18 k-points, bands at 3 k-points): 2.1 min on 16 vCPUs (AMD EPYC).", "Our DFT code, r²SCAN single point with band energies (30 atoms, 60 k-points, bands at 4 k-points): 13 s on 16 vCPUs (AMD EPYC).", "Our DFT code, r²SCAN DFPT Γ-point phonons, permittivity and Born charges with their ground state (30 atoms, 24 k-points, further k-points of its own for the field's response): 87 s on 16 vCPUs (AMD EPYC).", "pydefect, finite-size charge corrections, 13 runs: 2 to 4 s each on 4 vCPUs, summing to 31 s.", "Our DFT code, r²SCAN relaxation of a supercell's atoms, to compare its spins, 2 runs (90 atoms, 1 k-point): 2.2 min (4 steps) and 6.3 min (spin-polarised, 6 steps) on 4 vCPUs (Intel Xeon).", "Our DFT code, r²SCAN single point, 4 runs (90 atoms, 1 k-point): from 53 s to 97 s (spin-polarised) on 4 vCPUs (Intel Xeon), summing to 4.8 min.", "Its runs, timed or not, include those on the perfect crystal, and any on an element, but not those behind its hull of competing phases."]}}